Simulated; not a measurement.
{"formula": "Bi3TeCl7", "space_group": "P3m1", "property": "spin–orbit splittings at the band edges", "method": {"name": "r²SCAN with spin–orbit coupling", "program": "dft", "known_error": "In our tests on 11 semiconductors with no atom heavier than tellurium, r²SCAN's split-off energies were typically 5% under the measured ones (in Carrier and Wei, arXiv:cond-mat/0403409), while its gaps are usually too narrow, and its spin splittings have had only one test against measurement (Sakano et al., arXiv:1205.3005)."}, "notes": ["The bands, and so the gap, were made self-consistent with spin–orbit coupling, with no atom moved.", "The remaining notes are on the crystal's structure and ground state.", "Without spin–orbit coupling, the gap in r²SCAN+rVV10 of a compound of Pb, Bi or Po can be far wider than the real one, as it is in PbTe and Bi₂Te₃.", "With spin–orbit coupling a gap in r²SCAN+rVV10 is usually too narrow, so it needn't be nearer the real one than the gap without."], "caution": "Some of these results are doubtful; see the notes after them.", "values": {"r²SCAN_gap_without_the_coupling_eV": 2.65, "r²SCAN_gap_with_the_coupling_eV": 1.72, "valence_top_at": "H", "conduction_bottom_at": "Γ", "valence_spin_splitting_meV": 190, "conduction_spin_splitting_meV": 0, "conduction_spin_splitting_coefficient_α_eV_Å": "under 0.05"}, "structure": {"cell": {"a": 8.133, "c": 6.244}, "sites": [["Bi", "3d", 0.165, 0.835, 0], ["Te", "1a", 0, 0, 0.3044], ["Cl", "1b", "1/3", "2/3", 0.7227], ["Cl", "3d", 0.4912, 0.5088, 0.2367], ["Cl", "3d", 0.8358, 0.1642, 0.7637]], "relaxed_in": "r²SCAN+rVV10", "starting_structure": "a calculated one, made by putting other elements into a structure from the Materials Project or the Crystallography Open Database and relaxing it with the learned potential PET-OMat"}, "ground_state": {"method": "r²SCAN+rVV10", "program": "dft", "energy_above_hull_meV_per_atom": 47, "magnetic_order": "none"}, "notes_on_the_results": {"notes": ["Without the coupling, the valence edge at H has three levels within 374 meV. With it, the second pair of levels there lies 255 meV lower than the first, and the third 555 meV lower. The closest fit to one threefold level has a split-off energy of 270 meV. That doesn't count as a value, since levels so far apart may be unrelated, and fit by chance.", "Without the coupling, the conduction edge isn't a threefold level that lies clear of the other bands, so it gets no split-off energy.", "Spins at the valence edge: the band's two branches lie 194 meV apart, with their spins along [0 0 1]. The edge is a valley away from the k-points at which time reversal makes them meet, so it has no linear coefficient. Of such points the band comes nearest to the edge at L, 115 meV lower, near which its branches part by 2αk, with α of 0.54 eV Å along [0 1 0], 0.21 roughly along [2 1 1], and next to nothing at right angles to both.", "Spins at the conduction edge: the band's two branches lie within 1 meV of each other. Near Γ they have no splitting that is linear in k, or one with a coefficient under 0.05 eV Å. The fit gives about 0.017, which is too small to be resolved here."]}, "run_times": {"this_property": ["r²SCAN single point, 2 runs (11 atoms): 16 s (150 k-points) and 18 s (36 k-points) on 4 vCPUs (Intel Xeon).", "r²SCAN single point with band energies (11 atoms, 36 k-points, bands at 58 k-points): 12 s on 16 vCPUs (Intel Xeon).", "r²SCAN single point with band energies, 2 runs (11 atoms, 36 k-points): 11 s (bands at 9 k-points) and 46 s (bands at 54 k-points) on 4 vCPUs (Intel Xeon).", "r²SCAN+SOC single point with band energies (11 atoms, 36 k-points, with a search for the band edges over many further k-points): 41 s on 16 vCPUs (Intel Xeon).", "Together these used 20 vCPU-minutes."]}}